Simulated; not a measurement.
{"formula": "Ni2P", "space_group": "P-62m", "property": "electric field gradients and quadrupole couplings", "method": {"name": "r²SCAN", "program": "our DFT code", "known_error": "In our tests on 74 crystals, 83 quadrupole couplings of various elements lay typically 10% from the measured ones, and within 25% four times in five, though small ones can be far off."}, "notes": ["The gradients are for atoms at rest. Vzz is the tensor's principal value of largest size. A coupling is the size of eQVzz/h, for the isotope's tabulated quadrupole moment Q (Stone, IAEA, INDC(NDS)-0833, 2021). A site's number counts its element's sites in the structure's order.", "The remaining notes are on the crystal's structure and ground state.", "A real form can lie above another if it is made at high pressure or temperature. DFT can also misrank two forms, as r²SCAN puts rutile above anatase, and hcp Co above bcc."], "caution": "Some of these results are doubtful; see the notes after them.", "structure": {"cell": {"a": 5.81, "c": 3.352}, "sites": [["Ni", "3f", 0.4008, 0, 0], ["Ni", "3g", 0.7411, 0, 0.5], ["P", "1a", 0, 0, 0], ["P", "2d", "1/3", "2/3", 0.5]], "relaxed_in": "r²SCAN", "starting_structure": "a measured one from the Crystallography Open Database"}, "values": {"sites": {"Ni1": {"Vzz_1e21_V_per_m2": -1.1, "asymmetry": 0.74, "Vzz_axis": "at right angles to c (towards a neighbouring P)", "isotope": "61Ni", "quadrupole_coupling_size_MHz": 4.29, "highest_NQR_line_MHz": 2.33}, "Ni2": {"Vzz_1e21_V_per_m2": -1.79, "asymmetry": 0.28, "Vzz_axis": "at right angles to c", "isotope": "61Ni", "quadrupole_coupling_size_MHz": 7.01, "highest_NQR_line_MHz": 3.55}, "P1": {"Vzz_1e21_V_per_m2": -2.11, "asymmetry": 0.0}, "P2": {"Vzz_1e21_V_per_m2": 2.51, "asymmetry": 0.0}}}, "ground_state": {"method": "r²SCAN", "program": "our DFT code", "energy_above_hull_meV_per_atom": 33, "magnetic_order": "none"}, "notes_on_the_results": {"notes": ["By Löwdin's projections, Ni1's d orbitals hold 8.91 electrons, and dxy + dx²−y² − (dxz + dyz)/2 − dz² is −0.02, with z along the axis of Vzz; Ni2's d orbitals hold 8.91 electrons, and dxy + dx²−y² − (dxz + dyz)/2 − dz² is −0.03, with z along the axis of Vzz. These counts move charge from anions to cations, so they compare only between sites with like neighbours, and to about 0.03 electron. A positive imbalance makes Vzz more positive, but uneven p orbitals, which aren't counted, often outweigh it.", "The gradient at Ni1 and Ni2 is less sure than the known error says. In our repeats of gradients over 0.3 × 10²¹ V/m² that passed our other checks, our DFT code's and VASP's sizes differed by over a quarter at 17 of 48 sites of Ni and 12 of 44 of Ir, against 4% of all others.", "At P1 and P2, a coarser mesh of k-points may change the gradient by up to a quarter, or by 0.04 × 10²¹ V/m² where it is small.", "The remaining notes are on the crystal's structure and ground state.", "The crystal lies 33 meV per atom above another structure of this formula, one from Alexandria in space group Fm-3m."]}, "run_times": {"this_property": ["Our DFT code, r²SCAN single point with electric field gradients (9 atoms, 4,704 k-points): 19 s on 16 vCPUs (AMD EPYC).", "Our DFT code, r²SCAN single point with electric field gradients (9 atoms, 2,299 k-points): 28 s on 4 vCPUs (AMD EPYC).", "Our DFT code, r²SCAN single point (9 atoms, 1,215 k-points): 22 s on 4 vCPUs (AMD EPYC).", "Together these used 8.4 vCPU-minutes."]}}